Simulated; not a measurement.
{"formula": "Nb2NiOsSn2", "space_group": "I-42d", "property": "relaxed structure and formation energy", "method": {"name": "r²SCAN", "program": "dft", "known_error": "On alloys and other crystals with few anions or none in our tests, it missed measured formation enthalpies by 0.05 eV per atom and volumes by 1.5% on average. Its competing phases and elements may have used any of our builds. Put on one zero, their energies agreed within 0.13 meV per atom in nine of ten, but about one magnetic run in fifty ended in another state."}, "notes": ["A learned potential took the relaxation's first steps, and DFT finished it. No distortion of lower symmetry was looked for, except any that an order of spins or orbitals brings, so the crystal may be unstable against one.", "The values with spin–orbit coupling rest on a further run, with no atom moved. All the others leave it out.", "The hull is built from a list of measured and predicted phases of these elements, in the same method. Most of those were relaxed by a learned potential and then loosely by DFT, which in a few left the potential's cell as it was.", "In our tests the cohesive energies of 22 transition metals missed by 0.4 eV per atom on average, and a compound carries its elements' errors in proportion.", "Our list of phases has no other structure of this formula, so none was compared.", "In an intermetallic compound, boride, carbide or silicide of a transition metal, the gap in r²SCAN can be too wide as well as too narrow."], "caution": "Some of these results are doubtful; see the notes after them.", "structure": {"cell": {"a": 6.11, "c": 12.181}, "sites": [["Nb", "8d", 0.2537, 0.25, 0.125], ["Ni", "4a", 0, 0, 0], ["Os", "4b", 0, 0, 0.5], ["Sn", "8d", 0.7656, 0.25, 0.125]], "relaxed_in": "r²SCAN", "before_relaxation": {"source": "a calculated one from the Open Quantum Materials Database", "space_group": "I-42d", "cell": {"a": 6.148, "c": 12.237}, "sites": [["Nb", "8d", 0.2525, 0.25, 0.125], ["Ni", "4a", 0, 0, 0], ["Os", "4b", 0, 0, 0.5], ["Sn", "8d", 0.7647, 0.25, 0.125]]}}, "values": {"formation_energy_eV_per_atom": -0.301, "energy_above_hull_meV_per_atom": 0, "cohesive_energy_eV_per_atom": 5.66, "band_gap_eV": 0.37, "gap_is_direct": false, "least_direct_gap_eV": 0.69, "density_g_per_cm3": 9.82, "volume_Å3_per_atom": 18.95, "magnetic_order": "none", "formation_energy_with_spin_orbit_eV_per_atom": -0.298, "band_gap_with_spin_orbit_eV": 0.36, "least_direct_gap_with_spin_orbit_eV": 0.67, "dimensions_of_bonding": 3, "is_polar": false, "nearest_neighbours_Å": {"Ni–Sn": 2.59, "Nb–Os": 2.63}, "neighbours": {"Nb": "2 Os at 2.63 Å, 2 Ni at 2.66 Å and 6 Sn at 2.98 to 3.13 Å", "Ni": "4 Sn at 2.59 Å and 4 Nb at 2.66 Å", "Os": "4 Nb at 2.63 Å and 4 Sn at 2.70 Å", "Sn": "2 Ni at 2.59 Å, 2 Os at 2.70 Å and 6 Nb at 2.98 to 3.13 Å"}, "lowest_mixture_of_other_formulas": [{"formula": "Nb4Ni5Sn5", "space_group": "I-4", "share_of_atoms": 0.467, "formation_energy_eV_per_atom": -0.295, "structure_is_from": "OQMD"}, {"formula": "Nb3Os2", "space_group": "Cmm2", "share_of_atoms": 0.309, "formation_energy_eV_per_atom": -0.296, "structure_is_from": "the Materials Project"}, {"formula": "Sn", "share_of_atoms": 0.167}, {"formula": "NbOs3", "space_group": "C2/m", "share_of_atoms": 0.057, "formation_energy_eV_per_atom": -0.147, "structure_is_from": "our own calculations"}], "energy_above_that_mixture_meV_per_atom": -63}, "notes_on_the_results": {"notes": ["With a gap as narrow as this crystal's, r²SCAN can put the wrong valley lowest, as it does in Ge.", "The formation energy is relative to bcc Nb, ferromagnetic fcc Ni, hcp Os and grey Sn.", "No moments survive from a start with parallel spins.", "The band gap is indirect, from Γ to a point near k = (0, 0, 0.78). The least direct gap lies at a point near k = (0, 0, 0.11). Here k is in the reciprocal axes of the conventional cell."]}, "run_times": {"relaxation_and_ground_state": ["The learned potential PET-OMat, first guess at the structure, which DFT may not use (12 atoms): 12 s on 4 vCPUs (AMD EPYC).", "r²SCAN single point, 6 runs (12 atoms): from 7 s (75 k-points, light settings) to 39 s (36 k-points, spin-polarised) on 4 vCPUs (Intel Xeon), summing to 1.8 min.", "r²SCAN relaxation (12 atoms, 75 k-points, 5 steps): 14 s on 4 vCPUs (Intel Xeon).", "r²SCAN single point with band energies, 3 runs (12 atoms, 5×5×5 k-mesh): from 17 s (bands at 12 k-points) to 29 s (bands at 70 k-points) on 4 vCPUs (Intel Xeon), summing to 67 s.", "r²SCAN+SOC single point with band energies (12 atoms, 75 k-points, bands at 11 k-points): 22 s on 16 vCPUs (Intel Xeon).", "Together these used 19 vCPU-minutes."]}}